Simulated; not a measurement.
{"formula": "Ba3TiMo2O9", "space_group": "C2", "property": "magnetic ordering temperature, exchange couplings and magnons", "method": {"name": "r²SCAN linear response, with a classical Monte Carlo", "program": "The DFT code and UppASD 6.0.2", "known_error": "On insulators it came within a fifth of the measured ordering temperature for 10 of 16 in our first test, but within a quarter for only 3 of 11 in a second, where it gave 0.5 to 5 times the measured one."}, "notes": ["The spins are turned slightly, with all the electrons free to relax, and the energy is mapped on E = −Σ J e·e over pairs of unit vectors, so a positive J favours parallel spins.", "The response is on a k-mesh of 72 points, with 312 empty bands and a smearing of 0.05 eV.", "Moments on 4d and 5d elements, here Mo, often shrink when they're turned far, which this model leaves out. Of the insulators on which we first tested this response against measurement, only one had such spins.", "The response leaves out the U with which the crystal was relaxed.", "The Curie–Weiss temperature is much rougher than an ordering temperature, and can have the wrong sign where couplings compete.", "A coupling's neighbours are the number of such pairs that an atom of its first site has, on average.", "With the same couplings, quantum spins S would have mean-field and Curie–Weiss temperatures (S + 1)/S times as large as these classical ones.", "The remaining notes are on the crystal's structure and ground state.", "The gap in r²SCAN+U may be too narrow, but a U on Mo or W can also open a gap in a crystal that is really a metal.", "r²SCAN+U can choose the wrong magnetic order, or give one to a crystal that really has none.", "With a U, an order of the d orbitals can distort a crystal far more than it really does."], "caution": "Some of these results are doubtful; see the notes after them.", "values": {"neel_temperature_K": 359, "mean_field_temperature_K": 548, "curie_weiss_temperature_K": -397, "model_keeps_the_order": true, "magnon_bandwidth_meV": 236, "fastest_magnon_speed_km_per_s": 93, "slowest_magnon_speed_km_per_s": 48, "mean_spins_with_what_they_induce_μB": {"Mo": 1.55}, "chief_couplings": [{"pair": "Mo–Mo", "distance_Å": 4.02, "neighbours": 1, "spins": "parallel", "J_meV": 28.3}, {"pair": "Mo–Mo", "distance_Å": 4.1, "neighbours": 2, "spins": "opposed", "J_meV": -32.8}, {"pair": "Mo–Mo", "distance_Å": 5.72, "neighbours": 2, "spins": "opposed", "J_meV": -20.8}, {"pair": "Mo–Mo", "distance_Å": 5.72, "neighbours": 2, "spins": "opposed", "J_meV": 1.0}, {"pair": "Mo–Mo", "distance_Å": 5.74, "neighbours": 1, "spins": "opposed", "J_meV": -9.6}, {"pair": "Mo–Mo", "distance_Å": 5.77, "neighbours": 2, "spins": "parallel", "J_meV": -2.8}, {"pair": "Mo–Mo", "distance_Å": 9.0, "neighbours": 2, "spins": "opposed", "J_meV": -3.0}, {"pair": "Mo–Mo", "distance_Å": 9.0, "neighbours": 2, "spins": "parallel", "J_meV": -2.1}, {"pair": "Mo–Mo", "distance_Å": 9.0, "neighbours": 2, "spins": "parallel", "J_meV": 0.1}]}, "structure": {"cell": {"a": 9.876, "b": 5.768, "c": 7.028, "beta": 90.88}, "sites": [["Ba", "2a", 0, 0, 0], ["Ba", "4c", 0.1673, 0.4999, 0.6651], ["Ti", "2b", 0, 0.9935, 0.5], ["Mo", "4c", 0.1663, 0.5, 0.1687], ["O", "2a", 0, 0.4981, 0], ["O", "4c", 0.0802, 0.7621, 0.34], ["O", "4c", 0.0821, 0.2521, 0.3349], ["O", "4c", 0.1664, 0.0037, 0.6644], ["O", "4c", 0.248, 0.7443, 0.0032]], "relaxed_in": "r²SCAN+U (U = 1.4 eV on Ti and 2.7 eV on Mo)", "starting_structure": "a guess, made by putting other elements into another crystal's structure, and relaxing or resizing it with learned potentials"}, "ground_state": {"method": "r²SCAN+U", "program": "dft", "energy_above_hull_meV_per_atom": 0, "magnetic_order": "antiferromagnetic"}, "notes_on_the_results": {"notes": ["In this calculation it is an insulator, with a gap of 0.16 eV. That is judged on a k-mesh, between whose points so narrow a gap may close.", "All of one atom's couplings add up to: Mo +142 meV. In such a sum each counts as positive where it favours this order. The model fades them out between 7 and 14 Å, and each sum is of the faded ones, though the chief couplings are given whole. In the model, parallel spins lie 122 meV per spin above this order, with the structure held.", "In the model this order is stable against every small turn, so no spiral, canting or other order lies lower.", "The magnons are from linear spin-wave theory without anisotropy. The highest magnons lie above this calculation's gap of about 0.16 eV, though the theory assumes that they lie far below the electrons' own excitations. So their bandwidth may be far too high.", "The remaining notes are on the crystal's structure and ground state.", "The crystal's relaxation began in space group P-3m1 with 15 atoms in the primitive cell, and didn't keep that symmetry."]}, "run_times": {"this_property": ["r²SCAN single point (30 atoms, 45 k-points, spin-polarised, light settings): 35 s on 16 vCPUs (AMD EPYC).", "r²SCAN single point with exchange couplings (30 atoms, 72 k-points, spin-polarised): 17 min on 16 vCPUs (AMD EPYC).", "UppASD, classical Heisenberg Monte Carlo temperature scan with the model's ground state and spin waves (4 spins and 226 couplings per cell, supercells of some thousands of spins): 19 s on 16 vCPUs (Intel Xeon).", "Together these used 4.8 vCPU-hours."]}}